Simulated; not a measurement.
{"property": "core-level binding energies and their shifts (XPS)", "surface": "bare GaN(10-10)", "species": "O (oxygen atom), adsorbed whole. It is bonded to 1 Ga and 1 N of the surface.", "structure_from": "r²SCAN+rVV10 in our DFT code relaxed it, after a search with a learned potential. It's the lowest structure found in which the adsorbate stays whole, and its reactions, which may lead lower, weren't searched for. In that functional it lies at -3.28 eV from the clean slab and the free adsorbate.", "series": ["Core levels after adsorption of single atoms on bare GaN(10-10), changing the element", "Core levels after adsorption of OHx on bare GaN(10-10), changing the number of H", "Core levels after adsorption of O on the bare nonpolar faces of hexagonal semiconductors, changing the compound", "Core levels after adsorption of O on GaN(10-10), changing how the surface is ended"], "slab": "The slab was cut from the bulk crystal, with 4 bilayers and a bare, relaxed back. The lowest 2 are held. Here its cell has 48 Ga, 48 N and O in all, on 0.99 nm², which makes 1.01 of the added species per nm².", "definition": "A binding energy is the energy that takes one electron out of that atom's core shell, with the other electrons relaxed and the nuclei held, as in the main line of an X-ray photoelectron spectrum (XPS). It counts from the clean face's vacuum level, with the substrate's own lines held where they are on the clean face, as spectra are aligned in practice. A measured spectrum counts from the sample's Fermi level, and so lies several eV lower, so it's the distances between the lines here, the substrate's included, that compare with one. A shift is this line less the other, so that a positive one is a higher binding energy. Its initial-state part is the change in the depth of the shell's Kohn–Sham level without a hole, and its final-state part is the rest, which is negative where the hole is better screened. Satellites, multiplets and vibrations are left out.", "method": "Plane-wave PAW DFT in VASP 6.6.1, in r²SCAN, HSE06 and PBEsol, all on that one structure, with a cutoff of 450 eV, real-space projectors, Gaussian smearing of 0.05 eV, the Γ point, and the Coulomb kernel cut off across the vacuum. The PAW files are Ga_d, N_GW and O. Each energy is the difference of two self-consistent total energies, with and without the hole (ΔSCF). The hole is spherical and has no spin, and the rest of the core is frozen. The runs have no spin. The electron leaves the slab. Our own classical correction turns the thin slab, with a hole in every cell, into a thick solid with one hole. It treats the hole as a charge in a layered dielectric (after Komsa and Pasquarello, Phys. Rev. Lett. 110, 095505, 2013), whose permittivity is the slab's own answer to a field in r²SCAN. With a hole the bands' fillings are held, with few or no empty bands, so VASP's warnings of too few bands and of their order are expected. The energy is minimised until a step gains under 3 meV, or for at most 16 steps (twice, if those still gain over 30), in PBEsol from the ground state's orbitals, and then in each other functional from the last one's. That aims at the state which grows out of the ground state, though where the hole pulls an empty level down, electrons can drift into it. Charges are Bader's, from critic2, and count the hole's own. They're only a rough guide to a shift, since a hole makes its atom's basin swell, and the border between two atoms of one element moves easily. So a species' gain of Bader electrons overstates what the hole draws from the slab, most of all where its atom is bonded to the surface. A bond here is a distance within about 0.4 Å of the sum of two covalent radii.", "scale": "The calculation gives only differences, so each functional is made to match one measured line of each element, which no shift depends on: O 1s at 539.9 eV in H2O gas (as given by Ozaki et al., 2016); Ga 2p3/2 at 1116.4 eV from the Fermi level in gallium (as given by the X-Ray Data Booklet), with HSE06 made to match r²SCAN on GaMe3 gas instead; N 1s at 405.52 eV in NH3 gas (as given by Jana and Herbert, 2023). ", "known_errors": "Our lab check was on OH, water and small molecules on oxides, half of them on TiO₂. r²SCAN missed 14 measured shifts between two lines of one element in one sample by 0.30 eV on average, or 11% of their mean size (HSE06 by 0.31 eV and PBEsol by 0.29 eV), and by 1.1 at most, and had the right sign in 14 of the 14 of 0.2 eV or more. It missed 4 distances between lines of unlike elements by 0.34 eV on average, or 0.16% (HSE06 by 0.26 eV and PBEsol by 0.53 eV), and by 0.5 at most. That met our own marks. It had no case like this one, with such a species on this sort of substrate, so these values' errors may be larger. The scale of Ga is set in a metallic crystal, and carries over to other materials less well. On such scales r²SCAN's binding energies of gases were off from measurements by -0.1 to +0.1 eV for Sn, -1.2 to -0.3 eV for Ti, -1.1 to -0.3 eV for Cr, +0.3 to +0.4 eV for Fe and +0.2 to +0.9 eV for Co (at most 0.3%), and no other element was tested. A distance between such a line and another element's has that error too, and shifts between like compounds should be surer. On the molecules by which we chose the PAW files, r²SCAN's shifts differed on average from those of all-electron PySCF, whose whole core relaxes, by 0.03 eV for O (2%; 8 molecules; 0.05 eV in the final-state part alone), 0.04 eV for Ga (2%; 4 molecules; 0.29 eV in the final-state part alone) and 0.04 eV for N (1%; 8 molecules; 0.02 eV in the final-state part alone). In tests on a few insulators and semiconductors, a line moved by 0.03 eV on average and 0.16 at most with the holes twice as far apart, at the same coverage (21 holes, in PBEsol); by 0.03 eV on average and 0.10 at most with a thicker slab (9 holes, in PBEsol); by 0.01 eV on average and 0.08 at most with a finer k-mesh (15 holes, in PBEsol); by 0.03 eV on average and 0.13 at most with a cutoff of 600 eV and exact projectors (9 holes, in r²SCAN). Between our thin slabs of one compound, the distance of the substrate's own lines from each other varies by up to about 0.4 eV (0.7 in SrTiO₃). No shift of a surface species from a free molecule was checked against measurements, and such a one also has the error of the face's vacuum level. The lines are for this coverage, and include the field of the species in the other cells. In three PBEsol tests outside metals, a quarter of the coverage moved a line by 0.14 to 0.37 eV, or 14 to 27% of the species' change to the vacuum level. A line also depends on its structure: bonds 0.02 Å shorter moved one molecule's Hf 4f by 0.22 eV.", "substrate": {"about": "Its own lines are of a hole on one atom near the clean slab's middle, which is only 5 Å under its outermost atoms, moved by their initial-state shifts to the mean of that element's atoms there.", "binding_energy_eV": {"Ga 2p3/2": {"r²SCAN": 1121.56, "HSE06": 1121.52, "PBEsol": 1121.49}, "N 1s": {"r²SCAN": 401.79, "HSE06": 401.79, "PBEsol": 402.08}}, "electronic_permittivity_in_the_slab's_middle_in_r²SCAN": 5.9, "change_of_the_vacuum_level_from_the_clean_face's_in_r²SCAN_eV": 0.36}, "lines": [{"line": "O 1s", "atom": "O1", "which_is": "O, bonded to N and Ga of the surface", "atoms_like_it_with_itself": 1, "bond_lengths_ang": {"surface N": [1.52], "surface Ga": [1.83]}, "height_over_the_clean_face's_outermost_heavy_atom_ang": 1.2, "binding_energy_eV": {"r²SCAN": 535.44, "HSE06": 535.42, "PBEsol": 535.66}, "shifts": [{"from": "free H2O's O bonded to 2 H", "eV": {"r²SCAN": -4.46, "HSE06": -4.48, "PBEsol": -4.24}, "initial-state_part_in_r²SCAN_eV": -0.02, "final-state_part_in_r²SCAN_eV": -4.44}], "in_r²SCAN": {"bader_charge_without_and_with_the_hole_e": [-0.74, -0.44], "species'_gain_of_bader_electrons_with_the_hole": 0.7, "correction_for_the_hole's_images_already_included_eV": 3.07}}, {"line": "Ga 2p3/2", "atom": "Ga2", "which_is": "surface Ga bonded to 3 N, and to O of the species", "atoms_like_it_with_itself": 1, "bond_lengths_ang": {"N": [1.89, 1.89, 1.96], "species O": [1.83]}, "height_over_the_clean_face's_outermost_heavy_atom_ang": -0.1, "binding_energy_eV": {"r²SCAN": 1122.02, "HSE06": 1122.06, "PBEsol": 1121.9}, "shifts": [{"from": "the substrate's own line", "eV": {"r²SCAN": 0.45, "HSE06": 0.54, "PBEsol": 0.41}, "initial-state_part_in_r²SCAN_eV": 0.21, "final-state_part_in_r²SCAN_eV": 0.24}], "in_r²SCAN": {"bader_charge_without_and_with_the_hole_e": [1.64, 1.92], "correction_for_the_hole's_images_already_included_eV": 2.97}}, {"line": "N 1s", "atom": "N3", "which_is": "surface N bonded to 3 Ga, and to O of the species", "atoms_like_it_with_itself": 1, "bond_lengths_ang": {"Ga": [1.89, 1.89, 1.96], "species O": [1.52]}, "height_over_the_clean_face's_outermost_heavy_atom_ang": -0.2, "binding_energy_eV": {"r²SCAN": 402.65, "HSE06": 402.65, "PBEsol": 402.97}, "shifts": [{"from": "the substrate's own line", "eV": {"r²SCAN": 0.86, "HSE06": 0.86, "PBEsol": 0.89}, "initial-state_part_in_r²SCAN_eV": 0.41, "final-state_part_in_r²SCAN_eV": 0.45}], "in_r²SCAN": {"bader_charge_without_and_with_the_hole_e": [-1.01, -0.88], "correction_for_the_hole's_images_already_included_eV": 3.02}}], "agreement_of_the_functionals": {"shifts_whose_sign_they_agree_on": 3, "shifts_whose_sign_they_disagree_on": 0, "their_mean_span": "0.13 eV, or 7% of the shifts' mean size"}, "clean_face's_top_atoms'_binding_energies_in_r²SCAN_eV": ["N bonded to 3 Ga, 0.0 Å deep: 400.98", "Ga bonded to 3 N, 0.3 Å deep: 1122.21", "Ga bonded to 4 N, 0.8 Å deep: 1121.22", "N bonded to 4 Ga, 0.9 Å deep: 402.21"], "structure": {"about": "In Å, with z along the outward normal. The atoms with lines are numbered, and the rest of the species and the slab's nearest atoms follow.", "cell_ang": [[10.845, 0.0, 0.0], [-4.937, 9.095, 0.0], [0.0, 0.0, 21.0]], "atoms": ["O1 0.00 0.00 0.00", "Ga2 0.61 -1.12 -1.31", "N3 -0.32 0.60 -1.36", "Ga -2.08 0.39 -2.03", "Ga 0.81 1.96 -2.03", "N -0.50 -2.45 -2.10", "N 2.32 -0.91 -2.10", "N -1.74 -0.12 -3.93", "N 1.05 1.39 -3.93", "Ga -0.81 -1.83 -3.96", "Ga 1.97 -0.32 -3.96", "Ga 0.43 -4.15 -2.01", "Ga 3.25 -2.62 -2.01", "N 1.97 -6.97 -2.09", "N 4.77 -5.45 -2.09", "Ga 3.30 0.56 -1.44", "Ga -2.27 -2.47 -1.44", "N 2.13 -3.92 -1.22", "N 2.46 2.14 -1.19", "N -3.14 -0.90 -1.19", "Ga 2.98 -5.49 -1.46", "Ga -0.64 1.18 -4.83", "N 0.90 -1.65 -4.85"]}, "run_times": ["the ground state of a slab in VASP, in PBEsol and then r²SCAN and then HSE06, with its answer to a field (97 atoms): 1,951 s on 16 vCPUs (AMD EPYC).", "a core hole of a slab in VASP, in PBEsol and then r²SCAN and then HSE06, 3 runs (97 atoms): 857 to 1,607 s each on 16 vCPUs (AMD EPYC, Intel Xeon)."]}